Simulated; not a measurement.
{"formula": "Mg2PtZn6", "space_group": "C2/m", "property": "relaxed structure and formation energy", "method": {"name": "r²SCAN", "program": "dft", "known_error": "On alloys and other crystals with few anions or none in our tests, it missed measured formation enthalpies by 0.05 eV per atom and volumes by 1.5% on average. Its competing phases and elements may have used any of our builds. Put on one zero, their energies agreed within 0.13 meV per atom in nine of ten, but about one magnetic run in fifty ended in another state."}, "notes": ["DFT took every step of the relaxation. No distortion of lower symmetry was looked for, except any that an order of spins or orbitals brings, so the crystal may be unstable against one.", "The values with spin–orbit coupling rest on a further run, with no atom moved. All the others leave it out.", "The hull is built from a list of measured and predicted phases of these elements, in the same method. Most of those were relaxed by a learned potential and then loosely by DFT, which in a few left the potential's cell as it was.", "In our tests the cohesive energies of 22 transition metals missed by 0.4 eV per atom on average, and a compound carries its elements' errors in proportion.", "The states at the Fermi level are averaged over about 0.1 eV.", "A label such as Zn1 counts that element's sites, in the structure's order.", "The formation energy is relative to hcp Mg, fcc Pt and hcp Zn.", "Our list of phases has no other structure of this formula, so none was compared."], "caution": "Some of these results are doubtful; see the notes after them.", "structure": {"cell": {"a": 8.903, "b": 4.977, "c": 6.531, "beta": 99.58}, "sites": [["Mg", "4i", 0.3339, 0, 0.9137], ["Pt", "2a", 0, 0, 0], ["Zn", "4i", 0.1925, 0, 0.3846], ["Zn", "8j", 0.0737, 0.2512, 0.6874]], "relaxed_in": "r²SCAN", "before_relaxation": {"source": "a calculated one from the Alexandria database", "space_group": "C2/m", "cell": {"a": 9.023, "b": 5.058, "c": 6.608, "beta": 100.78}, "sites": [["Mg", "4i", 0.3355, 0, 0.9106], ["Pt", "2a", 0, 0, 0], ["Zn", "4i", 0.1964, 0, 0.3914], ["Zn", "8j", 0.0735, 0.2524, 0.6923]]}}, "values": {"formation_energy_eV_per_atom": -0.26, "energy_above_hull_meV_per_atom": 67, "cohesive_energy_eV_per_atom": 2.25, "band_gap_eV": 0.0, "states_at_fermi_level_per_eV_per_atom": 0.26, "unenhanced_sommerfeld_coefficient_mJ_per_K2_per_mol_of_atoms": 0.62, "density_g_per_cm3": 7.4, "volume_Å3_per_atom": 15.85, "magnetic_order": "none", "formation_energy_with_spin_orbit_eV_per_atom": -0.255, "band_gap_with_spin_orbit_eV": 0.0, "states_at_fermi_level_with_spin_orbit_per_eV_per_atom": 0.26, "dimensions_of_bonding": 3, "is_polar": false, "nearest_neighbours_Å": {"Zn–Zn": 2.48, "Pt–Zn": 2.57, "Mg–Zn": 2.82}, "neighbours": {"Mg": "10 Zn at 2.82 to 3.51 Å, 3 Pt (2 at 2.90 and 1 at 3.12 Å) and 3 Mg (1 at 2.98 and 2 at 3.20 Å)", "Pt": "6 Zn (4 at 2.57 and 2 at 2.80 Å) and 6 Mg (4 at 2.90 and 2 at 3.12 Å) [icosahedron]", "Zn1": "8 Zn at 2.53 to 3.00 Å, 1 Pt at 2.80 Å and 4 Mg (2 at 3.15, 1 at 3.48 and 1 at 3.51 Å)", "Zn2": "6 Zn at 2.48 to 2.70 Å, 1 Pt at 2.57 Å and 3 Mg (1 at 2.82, 1 at 2.88 and 1 at 3.05 Å)"}, "lowest_mixture_of_other_formulas": [{"formula": "Mg2PtZn3", "space_group": "R-3m", "share_of_atoms": 0.518, "formation_energy_eV_per_atom": -0.485, "structure_is_from": "Alexandria"}, {"formula": "Mg2Zn11", "space_group": "Pm-3", "share_of_atoms": 0.321, "formation_energy_eV_per_atom": -0.084, "structure_is_from": "the Materials Project"}, {"formula": "Pt2Zn11", "space_group": "I-43m", "share_of_atoms": 0.161, "formation_energy_eV_per_atom": -0.306, "structure_is_by_analogy": true}], "energy_above_that_mixture_meV_per_atom": 67, "lower_form_from_a_second_start": {"space_group": "C2/m", "cell": {"a": 8.165, "b": 5.081, "c": 6.944, "beta": 99.57}, "sites": [["Mg", "4i", 0.3228, 0, 0.9303], ["Pt", "2a", 0, 0, 0], ["Zn", "4i", 0.2443, 0, 0.4711], ["Zn", "8j", 0.0356, 0.2517, 0.6919]]}}, "notes_on_the_results": {"notes": ["In a separate calculation of its elastic constants at 0 K, a strain lowered the structure's energy, so it came out mechanically unstable. These values are for it undistorted.", "Started from a learned potential's guess instead, DFT relaxes the crystal into another form, with space group C2/m and 15.78 Å³ per atom, which is 6 meV per atom lower, and which the energy above the hull doesn't count.", "Neighbours in that form: Mg has 3 Pt (1 at 2.76 and 2 at 2.92 Å), 7 Zn at 2.88 to 3.15 Å and 3 Mg (1 at 2.89 and 2 at 3.03 Å). Pt has 4 Zn at 2.55 Å and 6 Mg (2 at 2.76 and 4 at 2.92 Å). Zn1 has 10 Zn at 2.57 to 2.90 Å and 1 Mg at 3.15 Å. Zn2 has 7 Zn at 2.52 to 2.90 Å, 1 Pt at 2.55 Å and 3 Mg (1 at 2.88, 1 at 2.93 and 1 at 2.97 Å).", "The other values and the later notes are of the crystal, and not of that form.", "No lower state came from starting with parallel spins.", "Its electrons could fill whole bands, but these overlap the next by at least 1.92 eV."]}, "run_times": {"relaxation_and_ground_state": ["The learned potential PET-MAD, first guess at the structure, which DFT may not use (9 atoms): 12 s on 4 vCPUs (Intel Xeon).", "r²SCAN single point, 4 runs (9 atoms): from 9 s (75 k-points, spin-polarised) to 15 s (72 k-points, spin-polarised) on 4 vCPUs (AMD EPYC), summing to 45 s.", "r²SCAN single point, 6 runs (9 atoms): from 7 s (240 k-points, spin-polarised, light settings) to 10 s (600 k-points) on 16 vCPUs (AMD EPYC), summing to 52 s.", "r²SCAN relaxation, 5 runs (9 atoms): from 9 s (108 k-points, 5 steps) to 22 s (600 k-points, 7 steps) on 16 vCPUs (AMD EPYC), summing to 81 s.", "r²SCAN single point with band energies (9 atoms, 320 k-points, bands at 432 k-points): 12 s on 16 vCPUs (AMD EPYC).", "r²SCAN single point with density of states (9 atoms, 144 k-points, 1,152-point k-mesh for the density of states): 6 s on 16 vCPUs (AMD EPYC).", "r²SCAN+SOC single point with density of states (9 atoms, 144 k-points, 1,152-point k-mesh for the density of states): 32 s on 16 vCPUs (AMD EPYC).", "Together these used 53 vCPU-minutes."]}}